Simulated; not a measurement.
{"formula": "Ca2Ir3Ge5", "space_group": "Ibam", "property": "Mössbauer parameters", "of": {"nucleus": "193Ir"}, "method": {"name": "r²SCAN", "program": "dft", "known_error": "These runs use's own PAW data, which differ from the ground state's."}, "notes": ["Spin–orbit coupling is left out, which can move the gradients at and beside Ir. In our tests it moved some heavy elements' by next to nothing, and Bi's in Bi₂Se₃ by over half.", "Where the asymmetry is near 1, the signs and Vzz's axis say little.", "The line was fitted to shifts from −2.26 to +0.26 mm/s, so one outside that range may be further off."], "values": {"sites": {"Ir1": {"isomer_shift_mm_per_s": -0.7, "quadrupole_splitting_mm_per_s": -2.08, "Vzz_1e21_V_per_m2": -13.0, "asymmetry": 0.46, "Vzz_axis": "along a"}, "Ir2": {"isomer_shift_mm_per_s": 0.28, "quadrupole_splitting_mm_per_s": -1.67, "Vzz_1e21_V_per_m2": -9.77, "asymmetry": 0.82, "Vzz_axis": "at 56° to its shortest bond (to Ge)"}}, "mean_isomer_shift_mm_per_s": -0.04}, "structure": {"cell": {"a": 10.086, "b": 12.151, "c": 5.906}, "sites": [["Ca", "8j", 0.229, 0.3635, 0], ["Ir", "4a", 0, 0, 0.25], ["Ir", "8j", 0.1042, 0.6424, 0], ["Ge", "4b", 0.5, 0, 0.25], ["Ge", "8g", 0, 0.2182, 0.25], ["Ge", "8j", 0.1658, 0.0958, 0]], "relaxed_in": "r²SCAN", "starting_structure": "a calculated one from the Alexandria database"}, "ground_state": {"method": "r²SCAN", "program": "dft", "energy_above_hull_meV_per_atom": 3, "magnetic_order": "none"}, "notes_on_the_results": {"notes": ["The parameters are for atoms at rest. Velocities are for the γ ray of 73 keV. The splitting has the sign of eQVzz, for the ground level's tabulated quadrupole moment Q of +751 mb (Stone, IAEA, INDC(NDS)-0833, 2021). A site's number counts its element's sites in the structure's order.", "By Löwdin's projections in the DFT code, Ir1's d orbitals hold 8.07 electrons, and dxy + dx²−y² − (dxz + dyz)/2 − dz² is −0.11, with z along the axis of Vzz; Ir2's d orbitals hold 8.15 electrons, and dxy + dx²−y² − (dxz + dyz)/2 − dz² is +0.18, with z along the axis of Vzz. These counts move charge from anions to cations, so they compare only between sites with like neighbours, and to about 0.03 electron. A positive imbalance makes Vzz more positive, but uneven p orbitals, which aren't counted, often outweigh it.", "The isomer shift is against Ir metal, from the density at the nucleus by a straight line that is fitted to the measured shifts of 7 sites. So few sites make the known error itself unsure, and five of them are complex ions, which we calculated in salts of our own choice."]}, "run_times": {"this_property": ["r²SCAN single point with electric field gradients (20 atoms, 540 k-points): 2.7 min on 4 vCPUs (Intel Xeon).", "r²SCAN single point with electric field gradients on a coarser k-mesh as a check (20 atoms, 288 k-points): 2.3 min on 4 vCPUs (Intel Xeon).", "r²SCAN single point (20 atoms, 288 k-points): 66 s on 16 vCPUs (Intel Xeon).", "Together these used 37 vCPU-minutes."]}}